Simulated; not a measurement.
{"film": "amorphous Ga–Zn oxide (Ga:Zn = 1:2)", "defect": "one added H", "method": "Plane-wave PAW DFT in VASP 6.6.1, with the potentials In_d, Ga_d_GW, Zn, O and H, at 450 eV, in a periodic amorphous cell of about 72 metal atoms, made self-consistent at the one k-point (¼, ¼, ¼). Each run begins with a rough one in PBEsol, which in a charged cell gives a BRMIX warning, as it starts from neutral atoms. Every run is a single point at a structure that r²SCAN relaxed in our DFT code, in a cell that a learned potential had quenched. A defect's structure is a minimum from a search about one site. It needn't be the lowest there, nor its charge the stable one. The cell has one defect for about 100 O, and a uniform background cancels any charge. Its O are matched to the perfect film's by the least movement, which also names any vacant site, and a distance from the defect is from the nearest of that site and its H. r²SCAN and LAK are meta-GGAs, and HSE06 is a screened hybrid. A shift is a core electron's binding energy, as XPS sees it, less its element's mean in the perfect cell. An initial-state shift has no hole, and is that of the depth of r²SCAN's 1s level, for the metals too. A shift with the hole comes from the cost in total energy of taking an electron from one atom's O 1s, In 3d, Ga 2p or Zn 2p shell and out of the cell, while the valence electrons relax, without spin, and the atoms and the other core electrons are held. That cost less the 1s level's depth is set against its mean over eight O, or two atoms of that metal, drawn at random from the perfect cell, and the difference is added to the initial-state shift. A defect's cell is aligned with the perfect one on the levels of the half of the atoms that lie furthest from the defect. The atoms described are any hydroxyl's O, the nearest metal to any H on metal and, where electrons are trapped, the nearby metal or pair of metals whose spheres gain most s electrons in r²SCAN. Beside an H, those must also match the metals that hold the electrons in our DFT code. If that leaves no O or no metal, the most changed one is added, which is that within 4 Å whose 1s level the defect moves most, up or down. In, Ga and Zn count as bonded to O within 2.65, 2.35 and 2.5 Å, and to H within 2.45, 2.2 and 2.25, and H to O within 1.3.", "film's_making": "The film is modelled by 7 cubic, periodic and stoichiometric cells of 156 atoms, with no surface and no hydrogen of their own. A learned potential cooled each from a melt, at 30 K/ps from 1,900 to 700 K, at no pressure. Most compositions were cooled more slowly, but those like this one then tend to crystallise. 1 more of this film's cells was dropped for beginning to crystallise. r²SCAN relaxed the cells to zero pressure, though a cube keeps a shear stress of about 1 GPa, and aged them: it put a vacancy (neutral, and +2) or a proton at each O, or a hydride beside each metal atom, relaxed, undid that and relaxed again, and kept any form that was over 0.04 eV lower with no O–O or metal–metal bond. A wider search can still find lower ones. A sputtered or ALD film isn't made so, and its structure may differ.", "known_errors": "An initial-state shift can have the wrong sign beside a defect: in our first 450 or so defects, r²SCAN's hole added 0.4 to 1.0 eV at a hydroxyl, and took 0.3 to 1.0 eV from a metal with trapped electrons, 0.2 ± 0.1 from a hydride's metal and 0.1 ± 0.2 from an O beside a vacancy. Beside a charged defect that was alone, with no free carriers, the shifts would be roughly 0.2 eV higher for each positive charge and lower for each negative one, which can be 100% of them, and that isn't added. The few drawn atoms leave the zero of the shifts with a hole unsure by about 0.04 eV, or 8% of a shift of 0.5 eV. In five defects' cells, a cutoff of 600 eV or four k-points moved r²SCAN's shifts by at most 0.01 eV, or 2% of their mean size. Between gases, such shifts were within about 5% of those of PySCF with all electrons, though each metal had only two or three gases. No larger cell was tried, and no second code has repeated a film.", "lab_check": "Against hydroxyls' measured O 1s shifts in eight crystalline hydroxides and oxyhydroxides, r²SCAN's were 14% (0.16 eV) off on average, mostly too small, which passes our bar of 25%. LAK's and HSE06's were 12% off. In amorphous InGaZnO₄, ZnGa₂O₄ and ZnAl₂O₄, seven separations of O 1s from a metal's line, less the same in that metal's own oxide, were 92% (0.23 eV) off in r²SCAN, which misses that bar, though the sources themselves scatter by 0.1 to 0.3 eV. The shifts of metal–metal bonds in GaSe and InSe had the right sign and were 33% too small, but are too few for a test. No shift at a vacancy or a hydride was checked.", "series": "XPS shifts: added H atoms in amorphous Ga–Zn oxide (Ga:Zn = 1:2)", "cell": {"name": "cell 4, site 152", "atoms_with_no_defect": "Ga24 Zn48 O84", "side_Å": 12.56, "film's_density_g/cm³": 5.14}, "charge": "−1", "hydrogen_is": "H on metal", "atoms_within_4_Å_of_the_defect_or_described_below,_by_their_numbers_in_this_cell,_xyz_in_Å": "H 156: 0.00 0.00 0.00; Ga 22: 1.43 0.54 -0.45; Zn 68: -0.86 -0.95 -1.17; O 110: -0.41 0.54 2.25; O 127: -0.69 -2.42 -0.02; O 129: 0.99 1.78 -1.71; O 83: 2.24 1.23 1.10; Zn 69: -1.80 1.57 1.52; O 152: 2.53 -0.80 -1.16; O 128: -2.41 0.03 -1.82; O 134: 0.13 -0.93 -2.87; Ga 17: 1.23 1.16 2.64; Zn 54: -0.46 -2.88 1.76; Zn 38: 0.48 1.02 -3.41; Zn 43: 1.64 -2.10 -2.44; Zn 26: -1.63 -0.61 3.40; O 103: -3.12 0.18 2.31; O 111: -2.53 2.98 0.41", "about_this_form": ["This form came from a search for H on metal, which usually isn't the lowest at this charge: in r²SCAN a hydroxyl beside a metal–metal bond is often lower.", "The film doesn't go back once this defect is undone, so its changes include a lasting rearrangement."], "atoms": [{"line": "O 1s of atom 110", "is": "the most changed O within 4 Å", "neighbours_(and_how_many_O_each_metal_has)": "Ga at 1.80 Å (4 O), Zn at 1.88 Å (4 O), Zn at 2.03 Å (5 O)", "from_the_defect_Å": 2.35, "in_the_perfect_film": "Ga at 1.88 Å (4 O), Ga at 1.94 Å (4 O), Zn at 1.94 Å (4 O)", "moved_from_there_Å": 1.15, "initial-state_shift_in_r²SCAN_eV": -0.59, "of_which_the_change_from_the_perfect_film_eV": -0.84, "shift_with_the_hole_eV": {"r²SCAN": -0.58, "LAK": -0.61, "HSE06": -0.59}}, {"line": "Ga 2p of atom 22", "is": "the nearest metal to an H on metal", "neighbours": "O at 1.82, 1.88 and 1.88 Å; H at 1.59 Å; nearest metal Zn at 2.82 Å", "from_the_defect_Å": 1.59, "in_the_perfect_film": "O at 1.82, 1.88, 1.89 and 1.94 Å; nearest metal Ga at 2.74 Å", "moved_from_there_Å": 0.32, "initial-state_shift_in_r²SCAN_eV": 0.09, "of_which_the_change_from_the_perfect_film_eV": -0.2, "shift_with_the_hole_eV": {"r²SCAN": -0.02, "LAK": -0.07, "HSE06": -0.01}}], "other_atoms_within_4_Å": {"columns": "the atom (and its neighbours), its distance from the defect in Å, its initial-state shift in r²SCAN, and the change in that from the perfect film, in eV", "rows": ["Zn 68 (3 O and 1 H, was 3 O) 1.74 0.08 -0.43", "O 127 (Zn3) 2.52 -1.02 -0.42", "O 129 (GaZn2) 2.66 -0.67 -0.36", "O 83 (Ga2Zn) 2.78 0.34 0.34", "Zn 69 (4 O) 2.83 0.09 0.11", "O 152 (GaZn3) 2.90 0.20 -0.14", "O 128 (Ga2Zn) 3.02 0.21 -0.19", "O 134 (Zn4) 3.02 -0.32 -0.12", "Ga 17 (4 O) 3.14 -0.04 -0.25", "Zn 54 (4 O) 3.40 -0.23 -0.05", "Zn 38 (5 O, was 4 O) 3.59 -0.26 -0.08", "Zn 43 (4 O) 3.61 -0.36 -0.05", "Zn 26 (5 O, was 4 O) 3.82 -0.42 -0.61", "O 103 (GaZn3, was GaZn2) 3.88 -0.13 -0.34", "O 111 (Zn4) 3.93 0.27 0.23"]}, "initial-state_shifts_in_r²SCAN_of_the_cell's_84_O": {"mean_change_from_the_perfect_film_of_the_9_within_4_Å_eV": -0.2, "greatest_eV": {"here": 0.71, "at_the_same_sites_in_the_perfect_film": 0.81}, "number_over_+0.8_eV": {"here": 0, "at_the_same_sites_in_the_perfect_film": 1}}, "rough_addition_to_the_shifts_beside_the_defect_if_it_were_alone,_with_no_background_or_free_carriers,_as_a_point_charge_in_the_film's_calculated_static_permittivity_eV": -0.25, "mean_seconds_for_one_hole_on_16_vCPUs,_with_the_last_two_starting_from_r²SCAN's_orbitals": {"the start in PBEsol": 264, "r²SCAN": 326, "LAK": 518, "HSE06": 2443}, "run_times": ["r²SCAN ground state, with core levels and field gradients, in VASP, 2 runs (156 to 157 atoms): 492 to 521 s each on 16 vCPUs (Intel Xeon).", "single points with a core hole in r²SCAN, then LAK, then HSE06, in VASP, 2 runs (157 atoms): 2,640 to 4,468 s each on 16 vCPUs (AMD EPYC, Intel Xeon).", "LAK ground state, with core levels and field gradients, in VASP (157 atoms): 639 s on 16 vCPUs (AMD EPYC).", "HSE06 ground state, with core levels and field gradients, in VASP (157 atoms): 3,251 s on 16 vCPUs (AMD EPYC)."]}